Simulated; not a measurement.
{"material": "amorphous SiO₂/largely crystalline HfO₂ with an oxide layer of 50% Gd and 50% Y", "family": "dipole layers between amorphous silica and largely crystalline hafnia", "design": {"dopant": "Y", "codopant": "Gd", "share": 50}, "added_cations_1e14_per_cm2": {"Gd": 3.63, "Y": 3.63}, "method": "Learned potentials made this structure. NEP89 quenched the two films, and PET-MAD relaxed them, and then, with every mass set to 25 u, melted the middle of the stack at 5000 K, held it at 3200 K for 4.5 ps, cooled it to 1400 K in 9 ps and then to 100 K, and relaxed it. r²SCAN in VASP at 420 eV (PAW, Γ point, dipole correction) then relaxed it for up to 12 steps, towards 0.12 eV/Å. Atoms tagged 0 stayed where the potentials put them, and those tagged 2 moved as one body. A threshold shift is the vacuum step of a blank, which is the same stack with a layer of HfO₂, less this stack's. The learned potential is poor for open 4f shells, so it melted Y in place of Gd, and only the DFT relaxation tells the two apart. There Gd is trivalent, with its 4f electrons held in the core, so their levels are left out of the gap. Our DFT code has no PAW file of Eu, Gd or Yb with 4f in the core, so VASP calculated these cells. The undoped ones are our DFT code's.", "check_against_measurements": "This method missed its check: for six elements, differences between mean shifts were 0.32 V off, where 0.25 was allowed and predicting no change gives 0.44. That supports a large change's direction, and not its size. The other quantities are unchecked. Measured with Gd alone, in other stacks: about −0.35 V from a cap of unknown dose, though +0.11 V without the gate's silicon overlayer (Caraveo-Frescas et al., Applied Physics Letters, 2012). Measured with Y alone, in other stacks: −0.14 V for 0.1 nm of its oxide, and −0.22 V for 0.7 nm (Zheng et al., IEEE Transactions on Electron Devices, 2022).", "limits": "There is no silicon channel, gate metal or fixed charge, and the layer was put at the interface by hand. The potentials have no explicit long-range electrostatics. PET-MAD's energies favour large dipoles more than r²SCAN's do, so it probably exaggerates differences between layers. The slab's free faces can set its gap. The melt's height is fixed by an assumed volume for each oxide, which the added thickness mostly repeats.", "note": "This is one small glass. Its step scatters from glass to glass by 0.6 to 1.2 V, depending on the layer, so only the mean of many is a prediction. A state's shares are of its weight inside VASP's PAW spheres, and another division would give other shares.", "zero_of_the_shifts": "The blank only adds HfO₂ to HfO₂, which should shift nothing, yet its vacuum step lies 0.26 ± 0.05 V from that of the stack with no layer, for an unknown cause. So the zero of these shifts is unsure by about that much, and those from the blank were mostly more negative than the measured ones.", "threshold_shift_of_all_cells_V": {"mean": -0.5, "standard_error": 0.072, "cells": 128, "mean_from_the_stack_with_no_layer": -0.236}, "r2SCAN": {"vacuum_step_hafnia_less_silica_eV": -0.459, "slab_gap_eV": 4.283, "highest_filled_state_shares": {"O": 0.92, "Si": 0.0, "Hf": 0.05, "Y": 0.01, "Gd": 0.02}, "lowest_empty_state_shares": {"O": 0.49, "Si": 0.3, "Hf": 0.06, "Y": 0.08, "Gd": 0.06}, "threshold_shift_V": -1.237, "largest_force_left_eV_per_angstrom": 0.108, "dopants": {"Gd": {"effective_coordination_number": 5.08, "oxygen_bond_angstrom": 2.278, "share_of_its_oxygens_on_Si": 0.32, "share_of_its_oxygens_on_Hf": 0.68}, "Y": {"effective_coordination_number": 4.99, "oxygen_bond_angstrom": 2.243, "share_of_its_oxygens_on_Si": 0.41, "share_of_its_oxygens_on_Hf": 0.59}}, "Si_O_Si_bridges": 44, "oxygens_on_one_Si": 8, "O_O_bonds": 0}, "structure_from_the_learned_potentials": {"cell_angstrom": [10.5, 10.5, 29.0], "elements": "O O O O O Si Si O O O O O O O Si O O Si O O O Si Si Si Si O O Si O O O Si O Si O O O O O O O Si O O O Si O Si O O Si Si O O Si O Si O O Si Si O O O Si O Si O O Si O Si O O O O Hf Hf O Hf Hf O O O O O O O O Hf O O Hf Hf O Hf O Hf Hf O O O Hf O Hf Hf O Hf O Hf O O O O Hf O Hf Hf O Hf O Hf O Hf O O O O O O O O O O O O O O O Hf Hf Hf O O O O Y Gd Gd O Gd O O Y O O O Y Y O O O O Gd", "tags": "00010000110000011110000101110100111110010010011010111110110100111001111021121221221111122221212221111121122211212212122211121112221211222121211211111111111111111111", "positions_angstrom": [[8.595, 2.858, 5.241], [7.49, 2.323, 7.551], [4.572, 2.184, 7.835], [5.228, 6.372, 11.011], [8.938, 7.068, 8.492], [7.246, 3.088, 6.142], [4.482, 1.883, 6.246], [7.182, 4.684, 6.424], [7.361, 5.237, 10.903], [4.444, 0.02, 9.638], [0.291, 10.341, 7.905], [3.583, 8.041, 5.789], [9.866, 8.601, 6.199], [5.073, 6.066, 6.353], [10.054, 2.414, 5.843], [9.341, 4.011, 12.219], [3.038, 6.291, 12.5], [4.594, 1.62, 9.371], [3.38, 2.366, 10.217], [5.875, 2.416, 5.562], [7.478, 7.368, 6.391], [3.532, 6.531, 6.393], [8.811, 2.454, 8.473], [2.819, 5.047, 13.56], [6.568, 6.095, 6.927], [8.961, 3.721, 9.521], [1.985, 10.075, 10.341], [3.214, 2.285, 11.828], [2.935, 6.519, 7.913], [3.136, 5.176, 10.184], [10.207, 0.818, 5.505], [3.209, 9.513, 6.376], [2.748, 3.639, 12.6], [9.799, 9.942, 13.375], [0.681, 9.49, 12.648], [1.92, 1.333, 12.236], [9.016, 1.123, 9.446], [2.65, 5.409, 5.579], [6.499, 6.269, 8.548], [5.962, 1.968, 10.184], [4.184, 0.282, 6.001], [2.167, 3.931, 6.12], [0.94, 6.22, 9.161], [8.343, 9.506, 8.018], [10.048, 2.59, 7.453], [6.617, 6.512, 10.195], [4.583, 1.686, 12.446], [9.527, 10.202, 8.915], [9.656, 6.193, 10.813], [0.786, 3.398, 5.417], [3.653, 6.517, 11.011], [1.961, 10.147, 11.97], [10.108, 8.824, 9.814], [3.384, 7.932, 10.258], [10.148, 7.152, 9.589], [2.064, 4.099, 7.754], [3.244, 9.406, 9.57], [3.277, 9.526, 12.563], [1.741, 9.798, 5.781], [8.909, 4.723, 10.835], [8.673, 8.107, 7.223], [3.147, 9.31, 7.979], [8.712, 9.651, 12.207], [6.339, 3.067, 15.487], [7.245, 8.997, 12.027], [3.262, 2.797, 5.715], [2.335, 5.307, 8.825], [7.171, 7.991, 10.71], [6.259, 10.344, 11.856], [6.107, 1.49, 11.75], [10.014, 0.984, 13.834], [0.245, 10.005, 6.315], [4.037, 2.763, 23.693], [0.173, 2.745, 20.124], [2.713, 3.052, 19.306], [1.596, 2.762, 23.753], [5.633, 0.939, 19.261], [2.745, 4.512, 23.328], [9.245, 8.011, 21.739], [9.297, 0.786, 19.199], [0.157, 6.261, 22.229], [9.286, 9.766, 23.689], [2.894, 5.688, 19.698], [9.001, 1.094, 17.203], [3.326, 10.437, 18.97], [8.278, 9.472, 19.335], [2.004, 9.568, 16.417], [9.285, 2.766, 23.691], [6.844, 2.764, 23.746], [2.744, 1.011, 23.326], [6.525, 1.014, 21.928], [5.316, 6.491, 20.004], [7.991, 4.513, 23.32], [1.278, 4.489, 19.296], [1.596, 9.76, 23.752], [0.159, 2.763, 22.223], [9.248, 1.02, 21.735], [0.23, 4.479, 16.07], [1.998, 1.207, 19.697], [4.266, 0.554, 15.37], [1.531, 5.184, 17.448], [0.758, 1.028, 18.247], [2.744, 8.01, 23.329], [5.231, 2.767, 20.169], [9.912, 8.077, 19.49], [5.407, 6.264, 22.219], [6.521, 4.514, 21.929], [7.992, 8.012, 23.321], [6.852, 5.964, 15.004], [4.736, 4.544, 19.318], [3.997, 1.014, 21.741], [9.825, 8.209, 17.519], [6.845, 6.264, 23.744], [4.038, 9.766, 23.698], [6.597, 8.276, 19.004], [3.996, 8.018, 21.742], [3.318, 7.637, 19.715], [7.994, 1.014, 23.318], [1.273, 1.012, 21.937], [0.16, 9.761, 22.222], [10.495, 6.016, 20.083], [8.541, 4.952, 19.661], [1.476, 7.906, 19.033], [5.407, 2.763, 22.22], [5.471, 9.557, 20.189], [7.504, 1.701, 19.179], [9.576, 4.258, 18.048], [1.271, 4.514, 21.941], [1.598, 6.261, 23.759], [4.04, 6.264, 23.695], [0.192, 9.933, 20.158], [6.846, 9.764, 23.747], [4.503, 8.208, 15.473], [4.02, 7.84, 17.915], [9.242, 4.519, 21.736], [3.994, 4.517, 21.739], [9.286, 6.263, 23.7], [1.154, 2.618, 15.526], [1.273, 8.008, 21.94], [4.002, 9.843, 16.984], [5.406, 9.764, 22.223], [5.26, 6.422, 16.106], [4.811, 1.759, 17.683], [6.523, 8.014, 21.93], [3.996, 4.974, 14.661], [9.093, 3.628, 15.203], [1.305, 7.558, 16.874], [0.333, 0.576, 16.099], [4.891, 9.634, 13.853], [1.343, 4.924, 14.218], [4.298, 2.817, 15.932], [10.182, 6.347, 15.719], [6.706, 7.334, 17.207], [7.425, 4.064, 13.88], [6.74, 8.391, 13.418], [7.102, 2.346, 12.593], [8.14, 6.858, 19.495], [8.419, 7.562, 15.73], [0.385, 2.891, 13.388], [6.872, 4.381, 18.823], [5.941, 9.866, 17.798], [4.621, 4.838, 17.335], [9.583, 9.198, 14.79], [7.732, 2.892, 17.144]]}, "structure_after_r2SCAN": {"cell_angstrom": [10.5, 10.5, 29.0], "elements": "O O O O O Si Si O O O O O O O Si O O Si O O O Si Si Si Si O O Si O O O Si O Si O O O O O O O Si O O O Si O Si O O Si Si O O Si O Si O O Si Si O O O Si O Si O O Si O Si O O O O Hf Hf O Hf Hf O O O O O O O O Hf O O Hf Hf O Hf O Hf Hf O O O Hf O Hf Hf O Hf O Hf O O O O Hf O Hf Hf O Hf O Hf O Hf O O O O O O O O O O O O O O O Hf Hf Hf O O O O Y Gd Gd O Gd O O Y O O O Y Y O O O O Gd", "tags": "00010000110000011110000101110100111110010010011010111110110100111001111021121221221111122221212221111121122211212212122211121112221211222121211211111111111111111111", "positions_angstrom": [[8.595, 2.858, 5.241], [7.49, 2.323, 7.551], [4.572, 2.184, 7.835], [5.227, 6.357, 11.024], [8.938, 7.068, 8.492], [7.246, 3.088, 6.142], [4.482, 1.883, 6.246], [7.182, 4.684, 6.424], [7.36, 5.207, 10.895], [4.529, 0.006, 9.596], [0.291, 10.341, 7.905], [3.583, 8.041, 5.789], [9.866, 8.601, 6.199], [5.073, 6.066, 6.353], [10.054, 2.414, 5.843], [9.411, 4.01, 12.101], [2.913, 6.346, 12.399], [4.657, 1.611, 9.35], [3.486, 2.367, 10.23], [5.875, 2.416, 5.562], [7.478, 7.368, 6.391], [3.532, 6.531, 6.393], [8.811, 2.454, 8.473], [2.724, 5.096, 13.451], [6.568, 6.095, 6.927], [8.951, 3.765, 9.446], [2.056, 10.131, 10.305], [3.362, 2.292, 11.845], [2.935, 6.519, 7.913], [3.171, 5.173, 10.154], [10.207, 0.818, 5.505], [3.209, 9.513, 6.376], [2.926, 3.659, 12.581], [9.952, 9.826, 13.217], [0.881, 9.403, 12.574], [2.087, 1.324, 12.27], [9.031, 1.13, 9.447], [2.65, 5.409, 5.579], [6.499, 6.269, 8.548], [6.068, 1.95, 10.083], [4.184, 0.282, 6.001], [2.167, 3.931, 6.12], [0.943, 6.208, 9.175], [8.343, 9.506, 8.018], [10.048, 2.59, 7.453], [6.607, 6.482, 10.196], [4.768, 1.673, 12.391], [9.527, 10.202, 8.915], [9.628, 6.231, 10.795], [0.786, 3.398, 5.417], [3.647, 6.537, 10.974], [2.123, 10.161, 11.935], [10.146, 8.826, 9.777], [3.421, 7.94, 10.204], [10.159, 7.165, 9.578], [2.064, 4.099, 7.754], [3.301, 9.424, 9.553], [3.491, 9.557, 12.428], [1.741, 9.798, 5.781], [8.928, 4.741, 10.772], [8.673, 8.107, 7.223], [3.147, 9.31, 7.979], [8.882, 9.517, 12.041], [6.169, 3.09, 15.065], [7.37, 8.975, 11.971], [3.262, 2.797, 5.715], [2.335, 5.307, 8.825], [7.188, 7.938, 10.706], [6.422, 10.324, 11.737], [6.274, 1.465, 11.634], [10.075, 0.884, 13.61], [0.245, 10.005, 6.315], [3.916, 2.658, 23.388], [0.29, 2.733, 19.851], [2.668, 3.075, 18.723], [1.474, 2.657, 23.449], [5.577, 0.89, 18.963], [2.623, 4.406, 23.023], [9.123, 7.906, 21.434], [9.137, 0.575, 18.925], [0.035, 6.156, 21.924], [9.164, 9.661, 23.384], [2.803, 5.562, 19.421], [8.853, 0.928, 16.958], [3.411, 10.826, 18.465], [8.096, 9.336, 19.049], [1.904, 9.452, 16.209], [9.163, 2.661, 23.387], [6.722, 2.658, 23.442], [2.622, 0.906, 23.022], [6.403, 0.909, 21.623], [5.189, 6.372, 19.74], [7.869, 4.408, 23.016], [1.186, 4.477, 18.973], [1.474, 9.655, 23.447], [0.037, 2.658, 21.918], [9.126, 0.915, 21.431], [0.021, 4.413, 15.898], [1.963, 1.333, 19.389], [4.124, 0.607, 15.333], [1.368, 5.246, 17.15], [0.651, 0.88, 18.087], [2.622, 7.905, 23.024], [5.057, 2.642, 19.912], [9.775, 7.949, 19.208], [5.285, 6.159, 21.914], [6.399, 4.409, 21.625], [7.87, 7.907, 23.016], [6.716, 5.96, 14.712], [4.679, 4.415, 19.013], [3.875, 0.909, 21.437], [9.648, 8.144, 17.257], [6.723, 6.159, 23.44], [3.916, 9.661, 23.394], [6.413, 8.182, 18.705], [3.874, 7.912, 21.437], [3.199, 7.465, 19.465], [7.872, 0.909, 23.014], [1.151, 0.907, 21.633], [0.038, 9.656, 21.918], [10.375, 5.936, 19.792], [8.422, 4.873, 19.388], [1.397, 7.801, 18.702], [5.285, 2.658, 21.915], [5.298, 9.487, 19.882], [7.474, 1.626, 19.043], [9.49, 4.163, 17.805], [1.149, 4.409, 21.637], [1.476, 6.156, 23.455], [3.918, 6.159, 23.391], [-0.003, 9.737, 19.889], [6.724, 9.659, 23.442], [4.465, 8.261, 15.234], [4.091, 7.829, 17.77], [9.12, 4.414, 21.432], [3.872, 4.412, 21.434], [9.164, 6.158, 23.396], [1.061, 2.612, 15.401], [1.151, 7.903, 21.635], [3.853, 9.692, 16.742], [5.284, 9.659, 21.919], [5.151, 6.427, 15.836], [5.337, 2.165, 17.431], [6.401, 7.909, 21.625], [3.861, 5.168, 14.574], [9.014, 3.475, 14.937], [1.03, 7.488, 16.499], [0.265, 0.522, 15.922], [5.049, 9.838, 13.798], [1.241, 4.889, 14.036], [4.181, 2.896, 15.796], [9.899, 6.22, 15.438], [6.623, 7.333, 16.906], [7.406, 4.092, 13.647], [6.935, 8.492, 13.442], [7.331, 2.288, 12.413], [7.985, 6.757, 19.208], [8.234, 7.578, 15.388], [0.341, 2.836, 13.284], [6.763, 4.303, 18.592], [5.825, 9.898, 17.494], [4.558, 4.903, 17.087], [9.744, 9.084, 14.628], [7.47, 2.729, 16.897]]}, "run_times": ["melt and quench of 2 cells with the learned potential PET-MAD, 64 runs (164 atoms): 1,919 to 4,267 s each on 4 vCPUs (AMD EPYC, Intel Xeon).", "r²SCAN relaxation in VASP, 128 runs (164 atoms): 941 to 3,904 s each on 16 vCPUs (AMD EPYC, Intel Xeon).", "HSE06 single point in VASP, 4 runs (164 atoms): 1,253 to 2,311 s each on 16 vCPUs (AMD EPYC, Intel Xeon)."]}